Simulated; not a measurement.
{"formula": "CsRb2TlCl4", "space_group": "P2/m", "property": "relaxed structure and formation energy", "method": {"name": "r²SCAN+rVV10", "program": "our DFT code"}, "notes": ["A learned potential took the relaxation's first steps, and DFT finished it. No distortion of lower symmetry was looked for, except any that an order of spins or orbitals brings, so the crystal may be unstable against one.", "The values with spin–orbit coupling rest on a further run, with no atom moved. All the others leave it out. In our tests on six compounds, our DFT code and VASP differed by 0.01 eV per atom on average in the coupling's effect on the formation energy.", "The hull is built from a list of measured and predicted phases of these elements, in the same method. Most of those were relaxed by a learned potential and then loosely by DFT, which in a few left the potential's cell as it was.", "Without spin–orbit coupling, which lowers free atoms of Tl, Pb, Bi and Po, the cohesive energy is too high.", "A label such as Rb1 counts that element's sites, in the structure's order.", "The formation energy is relative to bcc Cs, bcc Rb, hcp Tl and Cl₂ molecules.", "Our list of phases has no other structure of this formula, so none was compared.", "Without spin–orbit coupling, the gap in r²SCAN+rVV10 of a halide of Tl or Pb is typically about 10% too narrow.", "With spin–orbit coupling a gap in r²SCAN+rVV10 is usually too narrow, so it needn't be nearer the real one than the gap without."], "structure": {"cell": {"a": 8.059, "b": 4.658, "c": 8.1, "beta": 109.34}, "sites": [["Cs", "1a", 0, 0, 0], ["Rb", "1f", 0, 0.5, 0.5], ["Rb", "1g", 0.5, 0, 0.5], ["Tl", "1e", 0.5, 0.5, 0], ["Cl", "2m", 0.2591, 0, 0.7478], ["Cl", "2n", 0.2641, 0.5, 0.2594]], "relaxed_in": "r²SCAN+rVV10", "before_relaxation": {"source": "a calculated one from the Alexandria database", "space_group": "P2/m", "cell": {"a": 8.254, "b": 4.774, "c": 8.261, "beta": 109.42}, "sites": [["Cs", "1a", 0, 0, 0], ["Rb", "1f", 0, 0.5, 0.5], ["Rb", "1g", 0.5, 0, 0.5], ["Tl", "1e", 0.5, 0.5, 0], ["Cl", "2m", 0.2581, 0, 0.7485], ["Cl", "2n", 0.2626, 0.5, 0.2578]]}}, "values": {"formation_energy_eV_per_atom": -1.999, "energy_above_hull_meV_per_atom": 31, "cohesive_energy_eV_per_atom": 3.25, "band_gap_eV": 4.47, "gap_is_direct": false, "least_direct_gap_eV": 4.52, "density_g_per_cm3": 3.76, "volume_Å3_per_atom": 35.86, "magnetic_order": "none", "formation_energy_with_spin_orbit_eV_per_atom": -1.976, "band_gap_with_spin_orbit_eV": 4.2, "least_direct_gap_with_spin_orbit_eV": 4.25, "dimensions_of_bonding": 3, "is_polar": false, "nearest_neighbours_Å": {"Rb–Cl": 3.22, "Tl–Cl": 3.27, "Cs–Cl": 3.37}, "neighbours": {"Cs": "6 Cl (2 at 3.37 and 4 at 3.38 Å) [CsCl₆ octahedron]", "Rb1": "6 Cl (4 at 3.32 and 2 at 3.33 Å) [RbCl₆ octahedron]", "Rb2": "6 Cl at 3.22 Å [RbCl₆ octahedron]", "Tl": "6 Cl (2 at 3.27 and 4 at 3.28 Å) [TlCl₆ octahedron]", "Cl1": "3 Rb (1 at 3.22 and 2 at 3.32 Å), 2 Tl at 3.28 Å and 1 Cs at 3.37 Å", "Cl2": "3 Rb (2 at 3.22 and 1 at 3.33 Å), 1 Tl at 3.27 Å and 2 Cs at 3.38 Å"}, "lowest_mixture_of_other_formulas": [{"formula": "RbCl", "space_group": "Pm-3m", "share_of_atoms": 0.5, "formation_energy_eV_per_atom": -2.282, "structure_is_from": "the Materials Project"}, {"formula": "CsCl", "space_group": "Pm-3m", "share_of_atoms": 0.25, "formation_energy_eV_per_atom": -2.341, "structure_is_from": "the Materials Project"}, {"formula": "TlCl", "space_group": "Pm-3m", "share_of_atoms": 0.25, "formation_energy_eV_per_atom": -1.214, "structure_is_from": "the Materials Project"}], "energy_above_that_mixture_meV_per_atom": 31}, "notes_on_the_results": {"notes": ["Through its 6 Cl, Tl shares edges with 2 Tl. That count leaves out Cs and Rb.", "The RbCl in the mixture lies 5 meV per atom below its usual form, which is in space group Fm-3m (COD 9009736).", "No moments survive from a start with parallel spins.", "The band gap is indirect, from the zone-boundary point k = (0.5, 0.5, 0) to the zone-boundary point k = (0.5, 0, 0). The least direct gap lies at the zone-boundary point k = (0.5, 0, 0). Here k is in the reciprocal axes of the conventional cell."], "on_the_method": {"known_error": "On compounds with a large volume per atom in our tests, it missed measured formation enthalpies by 0.06 eV per atom and volumes by 1.7% on average. Its competing phases and elements may have used any of our builds. Put on one zero, their energies agreed within 0.13 meV per atom in nine of ten, but about one magnetic run in fifty ended in another state."}}, "run_times": {"relaxation_and_ground_state": ["The learned potential PET-MAD, first guess at the structure, which DFT may not use (8 atoms): 11 s on 4 vCPUs (AMD EPYC).", "Our DFT code, r²SCAN+rVV10 single point, 2 runs (8 atoms): 10 s (32 k-points, spin-polarised) and 10 s (24 k-points) on 4 vCPUs (Intel Xeon).", "Our DFT code, r²SCAN+rVV10 relaxation (8 atoms, 32 k-points, 5 steps): 18 s on 4 vCPUs (Intel Xeon).", "Our DFT code, r²SCAN+rVV10 relaxation (8 atoms, 128 k-points, 2 steps): 10 s on 16 vCPUs (Intel Xeon).", "Our DFT code, r²SCAN+rVV10 single point with band energies (8 atoms, 32 k-points, bands at 96 k-points): 6 s on 16 vCPUs (Intel Xeon).", "Our DFT code, r²SCAN+rVV10 single point with band energies (8 atoms, 32 k-points, bands at 39 k-points): 21 s on 4 vCPUs (Intel Xeon).", "Our DFT code, r²SCAN+rVV10+SOC single point with band energies, 2 runs (8 atoms, 24 k-points): 8 s (bands at 12 k-points) and 12 s (with a search for the band edges over many further k-points) on 16 vCPUs (Intel Xeon).", "Together these used 14 vCPU-minutes."]}}